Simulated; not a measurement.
{"formula": "WRuRhIr", "space_group": "Pmmm", "property": "electric field gradients and quadrupole couplings", "method": {"name": "r²SCAN", "program": "dft", "known_error": "These runs use's own PAW data, which differ from the ground state's."}, "notes": ["The gradients are for atoms at rest. Vzz is the tensor's principal value of largest size. A coupling is the size of eQVzz/h, for the isotope's tabulated quadrupole moment Q (Stone, IAEA, INDC(NDS)-0833, 2021).", "Spin–orbit coupling is left out, which can move the gradients at and beside W and Ir. In our tests it moved some heavy elements' by next to nothing, and Bi's in Bi₂Se₃ by over half.", "We haven't compared a gradient at W with measurement, so the known error doesn't cover it."], "caution": "Some of these results are doubtful; see the notes after them.", "structure": {"cell": {"a": 3.806, "b": 3.834, "c": 3.888}, "sites": [["W", "1a", 0, 0, 0], ["Ru", "1f", 0.5, 0.5, 0], ["Rh", "1g", 0, 0.5, 0.5], ["Ir", "1d", 0.5, 0, 0.5]], "relaxed_in": "r²SCAN", "starting_structure": "a calculated one from the Alexandria database"}, "values": {"sites": {"W": {"Vzz_1e21_V_per_m2": 2.29, "asymmetry": 0.99}, "Ru": {"Vzz_1e21_V_per_m2": -1.91, "asymmetry": 0.86, "isotope": "101Ru", "quadrupole_coupling_size_MHz": 21.2, "highest_NQR_line_MHz": 5.74}, "Rh": {"Vzz_1e21_V_per_m2": 1.12, "asymmetry": 0.81}, "Ir": {"Vzz_1e21_V_per_m2": 3.81, "asymmetry": 0.34, "Vzz_axis": "along a", "isotope": "191Ir", "quadrupole_coupling_size_MHz": 75.1, "highest_NQR_line_MHz": 38.3}}}, "ground_state": {"method": "r²SCAN", "program": "dft", "energy_above_hull_meV_per_atom": 57, "magnetic_order": "none"}, "notes_on_the_results": {"notes": ["By Löwdin's projections in the DFT code, Ir's d orbitals hold 7.85 electrons, and dxy + dx²−y² − (dxz + dyz)/2 − dz² is 0.00, with z along the axis of Vzz. These counts move charge from anions to cations, so they compare only between sites with like neighbours, and to about 0.03 electron. A positive imbalance makes Vzz more positive, but uneven p orbitals, which aren't counted, often outweigh it.", "The gradient at Ir is less sure than the known error says.", "At W, Ru and Rh, a coarser mesh of k-points may change the gradient by up to a quarter, or by 0.04 × 10²¹ V/m² where it is small.", "Where the asymmetry is near 1, Vzz's sign and axis say little."]}, "run_times": {"this_property": ["r²SCAN single point with electric field gradients (4 atoms, 17,640 k-points): 2.1 min on 4 vCPUs (Intel Xeon).", "r²SCAN single point with electric field gradients on a coarser k-mesh as a check (4 atoms, 6,750 k-points): 43 s on 4 vCPUs (Intel Xeon).", "r²SCAN single point (4 atoms, 3,456 k-points): 59 s on 4 vCPUs (Intel Xeon).", "Together these used 15 vCPU-minutes."]}}